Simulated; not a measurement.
{"formula": "LiGdW2O8", "space_group": "P2/c", "property": "magnetic ground state among collinear orders", "method": {"name": "r²SCAN", "program": "dft", "known_error": "On compounds whose moments are Gd's in our tests, it told rightly whether a magnet has a net moment or is an antiferromagnet in 74 of 88, and gave a net moment to 14 of the 68 antiferromagnets. Its competing phases and elements may have used any of our builds. Put on one zero, their energies agreed within 0.13 meV per atom in nine of ten, but about one magnetic run in fifty ended in another state."}, "notes": ["The moments are spins alone, and a site's is that within a sphere whose radius is about 0.4 of its atom's shortest bond.", "The values with spin–orbit coupling rest on a further run, with no atom moved and the spins started along c. All the others leave it out.", "In a wide-gap oxide of Ti, V, Nb, Ta, Mo or W, the gap in r²SCAN is typically 0 to 15% below the measured edge of absorption, by our tests."], "caution": "Some of these results are doubtful; see the notes after them.", "structure": {"cell": {"a": 4.987, "b": 5.902, "c": 10.934, "beta": 112.89}, "sites": [["Li", "2e", 0, 0.2411, 0.25], ["Gd", "2f", 0.5, 0.6956, 0.25], ["W", "4g", 0.2662, 0.1794, 0.0199], ["O", "4g", 0.1413, 0.1085, 0.5936], ["O", "4g", 0.2233, 0.3654, 0.1386], ["O", "4g", 0.2909, 0.3699, 0.8981], ["O", "4g", 0.3578, 0.0803, 0.3858]], "relaxed_in": "r²SCAN", "starting_structure": "a calculated one from the Alexandria database"}, "values": {"magnetic_order": "antiferromagnetic", "kind_of_order_is_decided_in_this_method": false, "net_moment_μB_per_formula_unit": 0.0, "site_moments_μB": {"Gd": [6.85, -6.85]}, "with_spin_orbit": {"sizes_of_spin_moments_μB": {"Gd": 6.82}}, "without_it_on_the_same_k_points": {"sizes_of_spin_moments_μB": {"Gd": 6.85}}, "list_of_orders": [{"order": "the ground state's order (spins opposed in none of the Gd–Gd pairs at 4.99 Å, none at 5.90 Å and all at 5.93 Å)", "energy_meV_per_magnetic_atom": -0.1}, {"order": "spins opposed in none of the Gd–Gd pairs at 4.99 Å, all at 5.90 Å and none at 5.93 Å", "energy_meV_per_magnetic_atom": -0.1}, {"order": "spins opposed in all of the Gd–Gd pairs at 4.99 Å, all at 5.90 Å and all at 5.93 Å", "energy_meV_per_magnetic_atom": -0.1}, {"order": "spins opposed in all of the Gd–Gd pairs at 4.99 Å, none at 5.90 Å and none at 5.93 Å", "energy_meV_per_magnetic_atom": -0.1}, {"order": "parallel spins", "energy_meV_per_magnetic_atom": 0}]}, "ground_state": {"method": "r²SCAN", "program": "dft", "energy_above_hull_meV_per_atom": 0}, "notes_on_the_results": {"notes": ["By their coarse meshes of k-points, the list's energies can be several meV off.", "The lowest orders that were compared lie within 1 meV per magnetic atom of each other, so in this method the crystal would order only below about 10 K, if at all, unless other pairs of spins couple more strongly.", "The magnetic order is undecided, since the lowest states are too close to rank with confidence. One of them has a net moment of 7.0 μB per formula unit, and the values are for another. Spins are parallel out to 5.90 Å, and opposed in all of the Gd–Gd pairs at 5.93 Å and in all at 6.24 Å. The spins form alternating (001) layers, 5.0 Å apart.", "This is the lowest state found from 12 collinear starts. The list's distances and energies, per Gd, are from rougher runs with fewer k-points, on the structure relaxed from parallel spins. With the full k-points, and relaxed only where that promised a gain, this state lies 0.1 meV per Gd below parallel spins. Relaxing this order promised next to no gain, so its structure is the one to which the parallel start relaxed. The gap depends on the order: in r²SCAN and on the same k-points, another state, with a net moment of 7.0 μB per formula unit, has a gap that is 0.05 eV narrower. The list leaves out further states, from −0.1 up."]}}